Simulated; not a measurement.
{"formula": "Zr6ZnIn", "space_group": "P4/mmm", "property": "orbital make-up of the electronic states", "method": {"name": "r²SCAN, with Löwdin's projections of the states", "program": "our DFT code", "known_error": "In our tests on 61 crystals, our DFT code and VASP agreed within 0.05 eV on a centre and 1 point on a share nine times in ten, but another choice of orbitals often changes a share by 10 to 60% of itself, and typically moves a centre by 0.1 eV, or by 0.3 for an early metal's d and 0.7 for a metal's p."}, "notes": ["Our DFT code projects the states on free atoms' orbitals, made orthogonal by Löwdin's method, and our own script averages over energy, so counts and shares are approximate.", "A shell's centre is the mean energy of the middle 80% of its filled states, over all its element's atoms, and its marks are the means around their 10% and 90% points. Its count includes its share of the bonds, so a formally empty shell has one too.", "In our tests against measurement (in arXiv:1505.05245 and arXiv:2007.11150), r²SCAN put the d states of Zn and Cd 1.6 to 3.2 eV too high.", "Energies are from the Fermi level, and states are counted down to −17 eV. A shell may have gaps between its marks, so its centre is a mean and needn't be a level. Weight in a distant band can pull a mark far out, and the centre too.", "Densities of states are of both spins, and are converged to about 5%, except beside narrow peaks and in dips. Those at the Fermi level are averaged over about 0.1 eV, so beside a steep edge they take in its tail.", "The rest of the states lies in shells that aren't named, such as most elements' outer s, or in no orbital, as between the atoms. Most metals' empty p shells aren't projected on, so their neighbours' counts and shares take in part of that weight.", "These states are calculated without spin–orbit coupling, which would split In 5p."], "values": {"filled_shells": {"Zr 4d": {"electrons_per_atom": 3.2, "centre_eV": -1.37, "lower_mark_eV": -3.4, "upper_mark_eV": -0.3}, "Zn 3d": {"electrons_per_atom": 9.9, "centre_eV": -6.78, "lower_mark_eV": -6.8, "upper_mark_eV": -6.7}, "In 5s": {"electrons_per_atom": 1.1, "centre_eV": -6.25, "lower_mark_eV": -7.1, "upper_mark_eV": -4.1}, "In 5p": {"electrons_per_atom": 2.5, "centre_eV": -2.25, "lower_mark_eV": -3.8, "upper_mark_eV": -0.8}}, "states_at_the_fermi_level_per_eV_per_atom": 0.92, "mean_states_per_eV_per_atom_in_ranges_from_the_fermi_level": {"−1.5 to 0 eV": 1.11, "−0.3 to 0 eV": 0.88, "0 to 0.3 eV": 0.68, "0 to 1.5 eV": 0.92}, "shares_at_the_fermi_level_percent": {"Zr 4d": 87, "In 5p": 2, "the rest": 11}, "states_at_the_fermi_level_per_eV_per_atom_of_its_element": {"Zr 4d": 1.07, "Zn 3d": 0.018, "In 5s": 0.013, "In 5p": 0.15}}, "structure": {"cell": {"a": 4.41, "c": 8.79}, "sites": [["Zr", "1a", 0, 0, 0], ["Zr", "1b", 0, 0, 0.5], ["Zr", "4i", 0, 0.5, 0.2428], ["Zn", "1c", 0.5, 0.5, 0], ["In", "1d", 0.5, 0.5, 0.5]], "relaxed_in": "r²SCAN", "starting_structure": "a calculated one from the Alexandria database"}, "ground_state": {"method": "r²SCAN", "program": "our DFT code", "energy_above_hull_meV_per_atom": 17, "magnetic_order": "none"}, "notes_on_the_results": {"notes": ["Within 1.5 eV of the Fermi level the density of states, per eV and atom and averaged over about 0.1 eV, is highest (1.68) at +0.75 eV. It stays above half of that from +0.43 to +1.08 eV. Within 1.5 eV of the Fermi level it is lowest (0.27) at the upper end of that range."]}, "run_times": {"this_property": ["Our DFT code, r²SCAN single point with density of states (8 atoms, 256 k-points, 1,800-point k-mesh for the density of states): 15 s on 16 vCPUs (AMD EPYC)."]}}